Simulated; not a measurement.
{"formula": "CdCr2S4", "space_group": "Fd-3m", "property": "the electronic and static permittivities, Born charges and optical vibrations at Γ", "method": {"name": "the dielectric response, starting from the crystal as relaxed in r²SCANh", "program": "our DFT code", "run_in": "PBEsol+U", "as_run": ["Perturbation theory here doesn't take r²SCANh with spin, so the crystal was relaxed again in PBEsol+U, with a U of 2.8 eV on Cr. Its cell is then 1.5% smaller, and its gap on the k-mesh is 1.04 eV."], "in_general": "Perturbation theory gives the electronic permittivity and Born charges, without dispersion corrections. Where it can't take the ground state's functional, the crystal is relaxed in another. Harmonic vibrations give the ions' part. Against measurements, r²SCAN's electronic permittivity was typically 5% off (HSE06's 2%), at worst 31% high or 66% low, and the top frequency 3%. Across 120 crystals, r²SCAN's static permittivity was typically 4% off below 20, and 21% above. Our DFT code gives the electrons' response and force constants. A repeat uses VASP. Our own scripts take slopes where VASP gives only forces or Berry phases, impose symmetry and sum rules, find the modes, and apply Gonze and Lee's formulas.", "caveats": ["In our tests on other crystals, without a U, PBEsol's electronic permittivity was typically 10% above measurement, and more at narrow gaps."]}, "notes": ["Our DFT code calculated the response to a field and the vibrations at Γ by perturbation theory in PBEsol+U, for the relaxed crystal, in its magnetic order."], "values": {"electronic_permittivity": 9.35, "static_permittivity": 11.6, "refractive_index": 3.058, "birefringence": 0, "lowest_optical_vibration_at_Γ_in_cm⁻¹": 95, "highest_vibration_at_Γ_without_the_longitudinal_shift_in_cm⁻¹": 374, "highest_vibration_at_Γ_with_the_longitudinal_shift_in_cm⁻¹": 380}, "structure": {"origin_choice": 2, "cell": {"a": 10.278}, "sites": [["Cd", "8a", 0.125, 0.125, 0.125], ["Cr", "16d", 0.5, 0.5, 0.5], ["S", "32e", 0.265, 0.265, 0.265]], "relaxed_in": "r²SCANh", "starting_structure": "a measured one from the Crystallography Open Database"}, "notes_on_the_results": {"notes": ["Perturbation theory here doesn't take r²SCANh with spin, so the crystal was relaxed again in PBEsol+U, with a U of 2.8 eV on Cr. Its cell is then 1.5% smaller, and its gap on the k-mesh is 1.04 eV. In our tests on other crystals, without a U, PBEsol's electronic permittivity was typically 10% above measurement, and more at narrow gaps.", "Electronic permittivity ε∞, with the ions held: 9.35. Well below the gap and above the vibrations, the mean gives a refractive index of 3.058.", "Born charges in e, as means over directions: Cd +2.18, Cr +1.90 (principal values +1.17, +1.17 and +3.38), S −1.50.", "Static permittivity, with the ions free and the cell held: 11.6. Of the 2.29 that the ions add to the mean, 1.20 comes from the vibration at 335 cm⁻¹ (kinetic energy 54% Cr and 46% S), 0.67 from that at 101 cm⁻¹ (52% Cd, 25% S and 23% Cr) and 0.25 from that at 371 cm⁻¹ (64% S and 35% Cr). The polar vibrations' mean frequency, weighted by what each adds and taken over inverse squares, is 168 cm⁻¹.", "Optical vibrations at Γ, without the longitudinal shift, in cm⁻¹: 95 (×3), 101* (×3), 123 (×3), 201 (×2), 234 (×3), 239* (×3), 251 (×2), 268 (×3), 301, 305 (×2), 312 (×3), 333 (×3), 335* (×3), 371* (×3), 374, 374. Those marked * are infrared-active. The lowest one's kinetic energy is 92% Cd, and the highest one's 100% S. With the field that a long polar wave brings, the highest frequency in any direction is 380 cm⁻¹, and that vibration's kinetic energy is 62% S and 36% Cr."]}, "run_times": {"this_calculation": ["Our DFT code, PBEsol+U single point, 2 runs (14 atoms, spin-polarised): 9 s (4×4×4 k-mesh) and 13 s (5×5×5 k-mesh) on 4 vCPUs (AMD EPYC).", "Our DFT code, PBEsol+U relaxation (14 atoms, 4×4×4 k-mesh, spin-polarised, 4 steps): 25 s on 4 vCPUs (AMD EPYC).", "Our DFT code, PBEsol+U single point with band energies, 3 runs (14 atoms, 5×5×5 k-mesh, spin-polarised): from 11 s (bands at 6 k-points) to 19 s (bands at 21 k-points) on 4 vCPUs (AMD EPYC), summing to 44 s.", "Our DFT code, PBEsol+U DFPT Γ-point phonons, permittivity and Born charges with their ground state (14 atoms, 5×5×5 k-mesh, 8×8×8 k-mesh for the field's response in a reduced basis, spin-polarised): 3.0 min on 16 vCPUs (AMD EPYC).", "Together these used 54 vCPU-minutes."]}}